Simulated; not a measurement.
{"formula": "C8H10O8", "space_group": "P2_1/c", "property": "band gap", "method": {"name": "HSE06, without phonons or spin–orbit coupling, but for the values that name the coupling", "program": "dft", "known_error": ""}, "notes": ["HSE06's band edges were sought on its k-mesh, at points where the ground state's bands lie at or near their edges, and where its own levels pointed to a narrower gap. So a place that symmetry doesn't fix is usually taken from those bands, and is only rough.", "Coordinates of k are in the reciprocal axes of the conventional cell."], "structure": {"cell": {"a": 5.125, "b": 17.166, "c": 5.217, "beta": 105.05}, "sites": [["C", "4e", -0.0019, 0.0773, 0.4128], ["C", "4e", 0.148, 0.5558, 0.9033], ["C", "4e", 0.1439, 0.0213, 0.3179], ["C", "4e", 0.3057, 0.6148, 0.8042], ["H", "4e", 0.1079, 0.683, 0.08], ["H", "4e", 0.2575, 0.0371, 0.1773], ["H", "4e", 0.2082, 0.1892, 0.1313], ["H", "4e", 0.4351, 0.2435, 0.0771], ["H", "4e", 0.5399, 0.636, 0.5778], ["O", "4e", 0.0021, 0.1514, 0.3275], ["O", "4e", 0.3087, 0.6841, 0.8765], ["O", "4e", 0.3133, 0.2005, 0.0041], ["O", "4e", 0.4398, 0.5899, 0.6406]], "relaxed_in": "r²SCAN+rVV10", "starting_structure": "a measured one from the Crystallography Open Database"}, "values": {"band_gap_eV": 2.98, "gap_type": "indirect", "valence_top_at": "near k = (0.13, 0.08, −0.46)", "conduction_bottom_at": "Γ", "least_direct_gap_eV": 3.05, "least_direct_gap_at": "near k = (0, 0.08, 0.37)", "band_gap_with_spin_orbit_eV": 2.98}, "ground_state": {"method": "r²SCAN+rVV10", "program": "dft", "energy_above_hull_meV_per_atom": 106, "band_gap_eV": 2.21, "magnetic_order": "none"}, "notes_on_the_results": {"notes": ["Spin–orbit coupling doesn't change the gap in r²SCAN on this structure, and so is taken not to change HSE06's.", "The remaining notes are on the crystal's structure and ground state.", "Its volume ends 9% smaller than in the measured structure from which it began. The calculation leaves out thermal and zero-point expansion."]}, "run_times": {"this_property": ["HSE06 single point with band energies (52 atoms, 24 k-points, bands at 6 k-points): 45 s on 32 vCPUs (Intel Xeon).", "r²SCAN single point, 2 runs (52 atoms): 16 s (24 k-points) and 29 s (96 k-points) on 16 vCPUs (Intel Xeon).", "r²SCAN single point with band energies, 2 runs (52 atoms, 24 k-points): 18 s (bands at 33 k-points) and 64 s (bands at 53 k-points) on 16 vCPUs (Intel Xeon).", "r²SCAN+SOC single point with band energies (52 atoms, 24 k-points, with a search for the band edges over many further k-points): 31 s on 16 vCPUs (Intel Xeon).", "Together these used 66 vCPU-minutes.", "Of these, the runs added for a study of the band edges with spin–orbit coupling (methods run: r²SCAN, r²SCAN+SOC) used 42 vCPU-minutes.", "A calculation may also rest on runs that weren't added for it."]}}